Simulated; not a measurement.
{"formula": "Ba2Cu3ScO6", "space_group": "P4/mmm", "property": "altermagnetism and spin splitting", "method": {"name": "r²SCAN+U (U = 3 eV on Cu)", "program": "dft", "known_error": "Its classing of a given order agreed with a second analysis for all 137 antiferromagnets in our tests, so it is as sure as the calculated order and structure."}, "notes": ["The remaining notes are on the crystal's structure and ground state.", "In our tests on ten oxides and oxychlorides of divalent Cu, the gap in r²SCAN with a U missed measured ones by 0.4 eV on average, and was from 1.0 too narrow to 0.4 too wide.", "r²SCAN+U can choose the wrong magnetic order, or give one to a crystal that really has none."], "structure": {"cell": {"a": 3.794, "c": 11.856}, "sites": [["Ba", "2g", 0, 0, 0.1986], ["Cu", "1c", 0.5, 0.5, 0], ["Cu", "2h", 0.5, 0.5, 0.373], ["Sc", "1b", 0, 0, 0.5], ["O", "2h", 0.5, 0.5, 0.1529], ["O", "4i", 0, 0.5, 0.3886]], "relaxed_in": "r²SCAN+U (U = 3 eV on Cu)", "starting_structure": "a calculated one from the Alexandria database"}, "values": {"is_altermagnet": false, "largest_spin_moment_within_a_sphere_μB": 0.58}, "ground_state": {"method": "r²SCAN+U", "program": "dft", "energy_above_hull_meV_per_atom": 64, "magnetic_order": "antiferromagnetic"}, "notes_on_the_results": {"notes": ["In the calculated order, spins are opposed in all of the Cu2–Cu2 pairs at 3.01 Å and in all at 3.79 Å. An element's sites are numbered as they come in the structure. The real crystal's pattern can be another.", "It isn't an altermagnet, since a translation takes one spin's atoms to the other's, which makes the two spins' bands the same at every k-point. None of the orders that were searched is one."]}}